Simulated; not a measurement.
{"material": "amorphous Hf₀.₆Sc₀.₄O₁.₈ on InP", "family": "amorphous insulators on silicon, germanium and other cubic channels", "design": {"channel": "InP", "host": "Hf", "guest": "Sc", "share": 0.4, "nitrogen": 0}, "what": "one periodic stack of amorphous Hf₀.₆Sc₀.₄O₁.₈ and InP(001), with two interfaces", "formula": "Hf30In48Sc20O102P40", "method": "A stack is periodic, with two abrupt interfaces on InP(001), and has no native oxide, interlayer, hydrogen or fixed charge. Both of the channel's faces end in In. The insulator has just enough extra anions to take the electrons of the faces' cut bonds. The insulator was melted and quenched between the faces by the learned potential PET-MAD, with every mass set to 25 u, under restraints that keep the channel whole, its back bonds free of anions, the anions apart and the film unpolarised. Then r²SCAN relaxed it for up to about eight steps at one k-point, with the channel's inner planes held, and lined up the two sides by the potentials at their atoms. The insulator's edges are medians over 6 cells of the glass alone, which PET-MAD quenched and r²SCAN relaxed. They are from PBE0 with 1/ε∞ of exact exchange, in one snapshot of PET-MAD's zero-point and 300 K vibrations. The channel's edges are HSE06's at r²SCAN's lattice, with the valence edge raised as spin–orbit coupling raises r²SCAN's. The code is our DFT code, but for the channel's lattice and spin–orbit shift and the glass's ε∞, which are VASP's.", "check_against_measurements": {"summary": "This method failed its check, against internal photoemission from one group on 12 channels and photoemission from seven groups on silicon. Between channels, a change in the insulator's conduction edge over the channel's valence edge was 0.68 eV off (root mean square), where 0.5 was allowed and predicting no change gives 0.70. A change of insulator was 0.69 eV off for electrons, against 0.64, and 0.87 for holes, against 0.92. Without silica, both were about twice as far off as predicting no change. Against internal photoemission, the conduction edges of insulators other than silica lay 0.5 eV too low on silicon, on average, and 0.5 eV too high on germanium. Barriers for holes were 0.7 eV too high on average, and Al₂O₃'s and HfO₂'s on silicon 0.9 to 2.3 eV too high. Nine of the alloy channels weren't compared, SiGe among them. The channel's gap, which the barrier for electrons subtracts, is unchecked, as are the density, the permittivity and the bonds.", "properties": {}}, "caveats": ["The potential feels no long-range field, and it sets where the ions near the interface end up, and so the interface's dipole. Melting eight pairs again in r²SCAN moved their mean barriers by up to 0.7 eV, and the standard errors leave that out.", "A stack has a gap if r²SCAN gives it over 0.3 eV at its one k-point. The others are averaged in, and the mean is unsound if they are the majority.", "By our own rule, a cell is partly crystallised if its cations' strongest Bragg peak is over half a perfect crystal's. Glassy ones have 0.15 to 0.4 of it, and some lie between.", "The hybrid's gaps of these glasses can miss those of real films by about 2 eV either way. Silica's is 9.9 eV against a measured 8.9 (Afanas'ev and Stesmans, 2000)."], "this_stack": {"electron_barrier_ev": 3.01, "hole_barrier_ev": 1.736, "r2scan_gap_at_one_k_point_ev": 1.791}, "mean_of_all_stacks": {"electron_barrier_ev": 2.639, "hole_barrier_ev": 2.106, "percent_with_a_gap": 100.0}, "partly_crystallised": false, "strongest_bragg_peak_of_the_cations": 0.266, "mean_atom_of_the_channel_faces": {"bonds_to_insulator_anions": 2.25, "bonds_to_insulator_cations": 0.188, "bonds_along_the_face": 0.0, "share_with_under_four_bonds": 0.062}, "largest_force_left_ev_angstrom": 0.098, "quench_ps": 14.4, "structure_from_learned_potential": {"lattice_angstrom": [[11.81, 0.0, 0.0], [0.0, 11.81, 0.0], [0.0, 0.0, 31.107]], "sites_fractional": [["In", 0.0227, 0.0179, 0.4618], ["In", 0.2473, 0.2536, 0.4641], ["In", 0.007, 0.5097, 0.4807], ["In", 0.2653, 0.767, 0.4734], ["In", 0.4929, 0.0079, 0.4812], ["In", 0.777, 0.2681, 0.4788], ["In", 0.4786, 0.487, 0.4915], ["In", 0.7235, 0.7415, 0.4781], ["P", 0.1134, 0.3846, 0.4256], ["P", 0.3843, 0.1262, 0.4264], ["P", 0.1326, 0.8737, 0.4226], ["P", 0.3796, 0.6205, 0.432], ["P", 0.6237, 0.3777, 0.4342], ["P", 0.8693, 0.1291, 0.4252], ["P", 0.6167, 0.8779, 0.4301], ["P", 0.878, 0.636, 0.433], ["In", 0.9985, 0.2528, 0.378], ["In", 0.2575, 0.0045, 0.378], ["In", 0.9977, 0.7482, 0.3794], ["In", 0.2518, 0.5046, 0.381], ["In", 0.5095, 0.2568, 0.3808], ["In", 0.744, 0.9952, 0.38], ["In", 0.4981, 0.7478, 0.3811], ["In", 0.7507, 0.5011, 0.3838], ["P", 0.125, 0.125, 0.3322], ["P", 0.375, 0.375, 0.3322], ["P", 0.125, 0.625, 0.3322], ["P", 0.375, 0.875, 0.3322], ["P", 0.625, 0.125, 0.3322], ["P", 0.875, 0.375, 0.3322], ["P", 0.625, 0.625, 0.3322], ["P", 0.875, 0.875, 0.3322], ["In", 0.0, 0.0, 0.2847], ["In", 0.25, 0.25, 0.2847], ["In", 0.0, 0.5, 0.2847], ["In", 0.25, 0.75, 0.2847], ["In", 0.5, 0.0, 0.2847], ["In", 0.75, 0.25, 0.2847], ["In", 0.5, 0.5, 0.2847], ["In", 0.75, 0.75, 0.2847], ["P", 0.125, 0.375, 0.2373], ["P", 0.375, 0.125, 0.2373], ["P", 0.125, 0.875, 0.2373], ["P", 0.375, 0.625, 0.2373], ["P", 0.625, 0.375, 0.2373], ["P", 0.875, 0.125, 0.2373], ["P", 0.625, 0.875, 0.2373], ["P", 0.875, 0.625, 0.2373], ["In", 0.0, 0.25, 0.1898], ["In", 0.25, 0.0, 0.1898], ["In", 0.0, 0.75, 0.1898], ["In", 0.25, 0.5, 0.1898], ["In", 0.5, 0.25, 0.1898], ["In", 0.75, 0.0, 0.1898], ["In", 0.5, 0.75, 0.1898], ["In", 0.75, 0.5, 0.1898], ["P", 0.125, 0.125, 0.1424], ["P", 0.375, 0.375, 0.1424], ["P", 0.125, 0.625, 0.1424], ["P", 0.375, 0.875, 0.1424], ["P", 0.625, 0.125, 0.1424], ["P", 0.875, 0.375, 0.1424], ["P", 0.625, 0.625, 0.1424], ["P", 0.875, 0.875, 0.1424], ["In", 0.9948, 0.0033, 0.0948], ["In", 0.2524, 0.2481, 0.0986], ["In", 0.9943, 0.5045, 0.093], ["In", 0.2536, 0.7478, 0.0931], ["In", 0.5049, 0.9934, 0.0955], ["In", 0.7513, 0.2507, 0.0927], ["In", 0.511, 0.4918, 0.0933], ["In", 0.7582, 0.7408, 0.0931], ["P", 0.1295, 0.373, 0.0531], ["P", 0.369, 0.1163, 0.0524], ["P", 0.1114, 0.8674, 0.0467], ["P", 0.3902, 0.6244, 0.0444], ["P", 0.6412, 0.3784, 0.0418], ["P", 0.8818, 0.1305, 0.0423], ["P", 0.6367, 0.8737, 0.0466], ["P", 0.8658, 0.6098, 0.0377], ["In", 0.0217, 0.2588, 0.9973], ["In", 0.2122, 0.0243, 0.0091], ["In", 0.9805, 0.7573, 0.9959], ["In", 0.2706, 0.4763, 0.0078], ["In", 0.495, 0.247, 0.0102], ["In", 0.7635, 0.9899, 0.9972], ["In", 0.5469, 0.7205, 0.999], ["In", 0.8008, 0.4541, 0.969], ["O", 0.925, 0.8014, 0.8746], ["Hf", 0.7598, 0.9514, 0.6567], ["O", 0.8574, 0.4227, 0.5045], ["Hf", 0.1792, 0.077, 0.9068], ["O", 0.2419, 0.5546, 0.6079], ["O", 0.8833, 0.3213, 0.6527], ["O", 0.5176, 0.931, 0.8784], ["O", 0.6072, 0.1413, 0.8578], ["O", 0.5548, 0.7346, 0.5908], ["Sc", 0.1415, 0.5756, 0.6647], ["O", 0.848, 0.5302, 0.9066], ["Hf", 0.5485, 0.3523, 0.6001], ["O", 0.4314, 0.9315, 0.602], ["O", 0.0468, 0.4366, 0.863], ["O", 0.6649, 0.9898, 0.7154], ["O", 0.706, 0.8418, 0.8903], ["O", 0.861, 0.8181, 0.628], ["Sc", 0.6325, 0.6853, 0.7979], ["O", 0.7593, 0.3362, 0.8304], ["Hf", 0.3071, 0.9146, 0.5608], ["Sc", 0.8082, 0.9727, 0.7576], ["Hf", 0.8236, 0.4921, 0.8396], ["O", 0.2687, 0.2828, 0.7363], ["O", 0.3817, 0.3475, 0.5855], ["O", 0.1913, 0.913, 0.8503], ["O", 0.6494, 0.6013, 0.5069], ["O", 0.4813, 0.8347, 0.9547], ["O", 0.6488, 0.6725, 0.9446], ["O", 0.6681, 0.8047, 0.6536], ["O", 0.951, 0.5902, 0.6815], ["O", 0.5002, 0.3041, 0.8012], ["Hf", 0.5514, 0.526, 0.69], ["O", 0.7467, 0.3828, 0.595], ["O", 0.6174, 0.0319, 0.5267], ["O", 0.0723, 0.7368, 0.8122], ["O", 0.4405, 0.1741, 0.6327], ["O", 0.4194, 0.4337, 0.7202], ["O", 0.9627, 0.9195, 0.7893], ["Hf", 0.3754, 0.6998, 0.7369], ["O", 0.42, 0.547, 0.9138], ["Hf", 0.7245, 0.7475, 0.5935], ["O", 0.2909, 0.2381, 0.8136], ["O", 0.8718, 0.1295, 0.765], ["O", 0.6508, 0.0606, 0.7876], ["O", 0.45, 0.6621, 0.6693], ["O", 0.2772, 0.9794, 0.9508], ["O", 0.7826, 0.0263, 0.5968], ["O", 0.5365, 0.1173, 0.9622], ["O", 0.5288, 0.8607, 0.7998], ["O", 0.7965, 0.5965, 0.5863], ["Hf", 0.5191, 0.9727, 0.7508], ["Sc", 0.0573, 0.5165, 0.9224], ["O", 0.8255, 0.0228, 0.8503], ["Hf", 0.662, 0.9602, 0.8413], ["O", 0.7266, 0.5209, 0.6887], ["O", 0.3765, 0.8868, 0.5025], ["O", 0.176, 0.6298, 0.8734], ["O", 0.8549, 0.8566, 0.9626], ["Sc", 0.3618, 0.6063, 0.8587], ["Hf", 0.352, 0.4064, 0.7835], ["Hf", 0.1283, 0.866, 0.7733], ["Hf", 0.604, 0.1603, 0.6778], ["O", 0.0455, 0.96, 0.9136], ["O", 0.3841, 0.5629, 0.5416], ["O", 0.0892, 0.8212, 0.7149], ["O", 0.7602, 0.8268, 0.5368], ["O", 0.5894, 0.0078, 0.6451], ["Hf", 0.0859, 0.3418, 0.7396], ["Hf", 0.5466, 0.7597, 0.8998], ["O", 0.1217, 0.5575, 0.529], ["O", 0.7724, 0.6574, 0.8463], ["O", 0.0699, 0.1524, 0.8643], ["Sc", 0.5383, 0.0593, 0.5856], ["Sc", 0.8062, 0.7006, 0.909], ["Hf", 0.0671, 0.3052, 0.6389], ["Hf", 0.3553, 0.3942, 0.9175], ["O", 0.02, 0.4533, 0.6129], ["O", 0.0651, 0.2448, 0.7925], ["O", 0.136, 0.4177, 0.6847], ["O", 0.3936, 0.0937, 0.548], ["O", 0.7769, 0.137, 0.6666], ["Hf", 0.7345, 0.4858, 0.5416], ["O", 0.2449, 0.2487, 0.8987], ["O", 0.7419, 0.8446, 0.7984], ["Sc", 0.8944, 0.7559, 0.8079], ["Hf", 0.0667, 0.1209, 0.5529], ["O", 0.9203, 0.3925, 0.7389], ["O", 0.3285, 0.376, 0.4985], ["O", 0.7259, 0.5346, 0.7838], ["Sc", 0.1, 0.7887, 0.8807], ["Sc", 0.8586, 0.2362, 0.7134], ["O", 0.3139, 0.4271, 0.8519], ["O", 0.8713, 0.7168, 0.7408], ["Hf", 0.3768, 0.2798, 0.6858], ["O", 0.2418, 0.6378, 0.7095], ["O", 0.9412, 0.5602, 0.8007], ["Sc", 0.2581, 0.4451, 0.552], ["O", 0.5433, 0.6372, 0.743], ["Hf", 0.6566, 0.2374, 0.7966], ["O", 0.7616, 0.0655, 0.9355], ["Hf", 0.9554, 0.7704, 0.6824], ["Sc", 0.4224, 0.6284, 0.5998], ["Sc", 0.2842, 0.1296, 0.765], ["O", 0.1255, 0.1449, 0.492], ["O", 0.0732, 0.7151, 0.6292], ["O", 0.5459, 0.3323, 0.669], ["O", 0.6825, 0.2455, 0.7324], ["O", 0.2372, 0.2396, 0.6495], ["Sc", 0.425, 0.1941, 0.8518], ["O", 0.1748, 0.435, 0.7864], ["Sc", 0.5033, 0.8336, 0.6492], ["Hf", 0.1572, 0.6831, 0.5764], ["O", 0.1941, 0.0409, 0.5802], ["Hf", 0.8801, 0.9522, 0.9046], ["O", 0.4859, 0.2827, 0.9023], ["O", 0.1501, 0.036, 0.7725], ["O", 0.3038, 0.763, 0.5934], ["O", 0.1626, 0.2746, 0.5692], ["Hf", 0.3075, 0.1918, 0.5912], ["O", 0.4511, 0.1406, 0.717], ["O", 0.0335, 0.2218, 0.6985], ["O", 0.2049, 0.4657, 0.9457], ["O", 0.4419, 0.8616, 0.7118], ["O", 0.8785, 0.9239, 0.7012], ["O", 0.9808, 0.1758, 0.6037], ["O", 0.588, 0.3953, 0.5373], ["O", 0.1246, 0.1389, 0.9681], ["O", 0.3561, 0.5794, 0.7902], ["Hf", 0.843, 0.5475, 0.7364], ["O", 0.0279, 0.6832, 0.9385], ["O", 0.3835, 0.357, 0.9815], ["O", 0.7131, 0.3241, 0.9425], ["O", 0.1758, 0.8071, 0.5306], ["Hf", 0.8088, 0.2148, 0.6049], ["O", 0.9696, 0.4001, 0.9635], ["O", 0.8131, 0.189, 0.537], ["Hf", 0.3614, 0.9048, 0.8373], ["Sc", 0.7876, 0.0052, 0.5364], ["O", 0.5424, 0.5099, 0.6224], ["O", 0.5403, 0.6529, 0.8484], ["Sc", 0.4372, 0.9883, 0.9346], ["O", 0.3737, 0.7726, 0.8769], ["O", 0.3457, 0.054, 0.8793], ["Hf", 0.1503, 0.3028, 0.8461], ["Sc", 0.8661, 0.4859, 0.6352], ["O", 0.299, 0.8188, 0.7803], ["O", 0.6343, 0.201, 0.6071], ["Sc", 0.9977, 0.0906, 0.8066], ["Hf", 0.6389, 0.1951, 0.9191], ["O", 0.9635, 0.0037, 0.5254], ["Sc", 0.1083, 0.5664, 0.8201], ["O", 0.4074, 0.0454, 0.7956]]}, "structure_after_r2scan": {"lattice_angstrom": [[11.81, 0.0, 0.0], [0.0, 11.81, 0.0], [0.0, 0.0, 31.107]], "sites_fractional": [["In", 0.0221, 0.0178, 0.4621], ["In", 0.2477, 0.2546, 0.4648], ["In", 0.007, 0.508, 0.4808], ["In", 0.2624, 0.7662, 0.4747], ["In", 0.4895, 0.007, 0.4815], ["In", 0.7735, 0.2683, 0.4779], ["In", 0.4775, 0.4908, 0.4913], ["In", 0.7228, 0.7437, 0.4777], ["P", 0.1129, 0.3842, 0.4256], ["P", 0.3833, 0.1269, 0.4264], ["P", 0.1324, 0.8733, 0.423], ["P", 0.3774, 0.6225, 0.4323], ["P", 0.6216, 0.3792, 0.434], ["P", 0.8692, 0.1293, 0.4252], ["P", 0.6149, 0.8792, 0.4297], ["P", 0.8784, 0.6363, 0.4333], ["In", 0.9983, 0.2521, 0.3782], ["In", 0.2571, 0.0043, 0.3784], ["In", 0.9978, 0.7484, 0.3795], ["In", 0.2517, 0.5046, 0.3814], ["In", 0.5093, 0.2568, 0.3808], ["In", 0.7443, 0.9955, 0.3801], ["In", 0.4971, 0.7475, 0.3813], ["In", 0.7509, 0.5011, 0.3843], ["P", 0.125, 0.125, 0.3322], ["P", 0.375, 0.375, 0.3322], ["P", 0.125, 0.625, 0.3322], ["P", 0.375, 0.875, 0.3322], ["P", 0.625, 0.125, 0.3322], ["P", 0.875, 0.375, 0.3322], ["P", 0.625, 0.625, 0.3322], ["P", 0.875, 0.875, 0.3322], ["In", 0.0, 0.0, 0.2847], ["In", 0.25, 0.25, 0.2847], ["In", 0.0, 0.5, 0.2847], ["In", 0.25, 0.75, 0.2847], ["In", 0.5, 0.0, 0.2847], ["In", 0.75, 0.25, 0.2847], ["In", 0.5, 0.5, 0.2847], ["In", 0.75, 0.75, 0.2847], ["P", 0.125, 0.375, 0.2373], ["P", 0.375, 0.125, 0.2373], ["P", 0.125, 0.875, 0.2373], ["P", 0.375, 0.625, 0.2373], ["P", 0.625, 0.375, 0.2373], ["P", 0.875, 0.125, 0.2373], ["P", 0.625, 0.875, 0.2373], ["P", 0.875, 0.625, 0.2373], ["In", 0.0, 0.25, 0.1898], ["In", 0.25, 0.0, 0.1898], ["In", 0.0, 0.75, 0.1898], ["In", 0.25, 0.5, 0.1898], ["In", 0.5, 0.25, 0.1898], ["In", 0.75, 0.0, 0.1898], ["In", 0.5, 0.75, 0.1898], ["In", 0.75, 0.5, 0.1898], ["P", 0.125, 0.125, 0.1424], ["P", 0.375, 0.375, 0.1424], ["P", 0.125, 0.625, 0.1424], ["P", 0.375, 0.875, 0.1424], ["P", 0.625, 0.125, 0.1424], ["P", 0.875, 0.375, 0.1424], ["P", 0.625, 0.625, 0.1424], ["P", 0.875, 0.875, 0.1424], ["In", 0.9941, 0.0034, 0.0943], ["In", 0.2516, 0.2487, 0.0984], ["In", 0.993, 0.5052, 0.093], ["In", 0.2536, 0.7481, 0.0931], ["In", 0.5037, 0.9941, 0.0955], ["In", 0.75, 0.2518, 0.0923], ["In", 0.5097, 0.4921, 0.093], ["In", 0.758, 0.7412, 0.0931], ["P", 0.1278, 0.3738, 0.0531], ["P", 0.366, 0.1151, 0.0522], ["P", 0.1098, 0.8657, 0.0467], ["P", 0.3894, 0.6261, 0.0445], ["P", 0.6386, 0.3787, 0.0411], ["P", 0.8804, 0.1311, 0.042], ["P", 0.6359, 0.8747, 0.047], ["P", 0.8625, 0.6086, 0.038], ["In", 0.0199, 0.2606, 0.997], ["In", 0.2077, 0.0245, 0.0089], ["In", 0.9758, 0.7581, 0.9958], ["In", 0.2684, 0.4783, 0.0077], ["In", 0.4914, 0.246, 0.0098], ["In", 0.7598, 0.9916, 0.9969], ["In", 0.5468, 0.7228, 0.9993], ["In", 0.7938, 0.4548, 0.9686], ["O", 0.9217, 0.8032, 0.8741], ["Hf", 0.7558, 0.9522, 0.6562], ["O", 0.856, 0.4219, 0.5034], ["Hf", 0.1748, 0.0753, 0.9064], ["O", 0.2389, 0.5555, 0.6081], ["O", 0.8769, 0.3235, 0.6525], ["O", 0.5157, 0.9324, 0.8788], ["O", 0.6041, 0.1433, 0.8575], ["O", 0.5516, 0.7365, 0.5907], ["Sc", 0.1392, 0.5786, 0.6654], ["O", 0.8437, 0.5286, 0.9064], ["Hf", 0.5476, 0.3575, 0.5996], ["O", 0.427, 0.9318, 0.6022], ["O", 0.044, 0.4361, 0.8634], ["O", 0.6594, 0.989, 0.7151], ["O", 0.7052, 0.8429, 0.8905], ["O", 0.8564, 0.8185, 0.6275], ["Sc", 0.628, 0.6875, 0.7983], ["O", 0.7534, 0.3378, 0.8293], ["Hf", 0.3028, 0.9162, 0.5612], ["Sc", 0.8024, 0.9721, 0.7572], ["Hf", 0.818, 0.4935, 0.8391], ["O", 0.2625, 0.2821, 0.7359], ["O", 0.3814, 0.3468, 0.5851], ["O", 0.1878, 0.9135, 0.852], ["O", 0.6494, 0.6027, 0.5054], ["O", 0.4797, 0.835, 0.955], ["O", 0.6495, 0.674, 0.9453], ["O", 0.6644, 0.8054, 0.6534], ["O", 0.9462, 0.5909, 0.6816], ["O", 0.4953, 0.304, 0.8012], ["Hf", 0.5455, 0.5272, 0.6906], ["O", 0.7421, 0.3841, 0.5939], ["O", 0.6133, 0.0322, 0.5269], ["O", 0.0687, 0.7367, 0.8127], ["O", 0.4322, 0.1687, 0.6341], ["O", 0.4147, 0.4331, 0.7208], ["O", 0.958, 0.9185, 0.7889], ["Hf", 0.3716, 0.7017, 0.7377], ["O", 0.4142, 0.5443, 0.9153], ["Hf", 0.7209, 0.7492, 0.5929], ["O", 0.2861, 0.2393, 0.8141], ["O", 0.867, 0.1288, 0.7644], ["O", 0.6468, 0.0602, 0.7874], ["O", 0.4456, 0.6644, 0.6702], ["O", 0.2728, 0.9783, 0.951], ["O", 0.7798, 0.0286, 0.5965], ["O", 0.5336, 0.1159, 0.9625], ["O", 0.5231, 0.8614, 0.7997], ["O", 0.7914, 0.5978, 0.5854], ["Hf", 0.5144, 0.975, 0.751], ["Sc", 0.0503, 0.5148, 0.9227], ["O", 0.8224, 0.0247, 0.8505], ["Hf", 0.6593, 0.9622, 0.8416], ["O", 0.7202, 0.5222, 0.6893], ["O", 0.3733, 0.8864, 0.503], ["O", 0.1713, 0.6301, 0.8744], ["O", 0.8511, 0.8586, 0.9633], ["Sc", 0.3587, 0.6063, 0.8602], ["Hf", 0.3467, 0.4077, 0.7839], ["Hf", 0.123, 0.8646, 0.7729], ["Hf", 0.5981, 0.1606, 0.6776], ["O", 0.0409, 0.9588, 0.915], ["O", 0.3823, 0.5652, 0.5417], ["O", 0.0851, 0.8204, 0.7145], ["O", 0.7583, 0.8284, 0.5364], ["O", 0.586, 0.0083, 0.6445], ["Hf", 0.0806, 0.3409, 0.7394], ["Hf", 0.5473, 0.7618, 0.9002], ["O", 0.121, 0.5582, 0.5287], ["O", 0.7695, 0.6587, 0.8467], ["O", 0.0654, 0.1491, 0.8637], ["Sc", 0.5332, 0.0597, 0.5854], ["Sc", 0.808, 0.7004, 0.9093], ["Hf", 0.0608, 0.308, 0.6388], ["Hf", 0.3482, 0.3916, 0.918], ["O", 0.0136, 0.4546, 0.6119], ["O", 0.0617, 0.2425, 0.792], ["O", 0.1268, 0.421, 0.685], ["O", 0.3889, 0.0939, 0.5477], ["O", 0.7713, 0.1385, 0.6661], ["Hf", 0.7339, 0.4871, 0.5403], ["O", 0.2362, 0.2488, 0.8993], ["O", 0.7373, 0.8456, 0.7986], ["Sc", 0.8902, 0.7564, 0.808], ["Hf", 0.0665, 0.1235, 0.5527], ["O", 0.915, 0.3925, 0.7392], ["O", 0.3276, 0.3798, 0.4981], ["O", 0.7217, 0.5377, 0.7837], ["Sc", 0.0955, 0.7883, 0.8808], ["Sc", 0.8527, 0.2371, 0.7131], ["O", 0.3096, 0.4272, 0.8526], ["O", 0.8671, 0.7176, 0.7411], ["Hf", 0.3713, 0.2793, 0.6859], ["O", 0.2381, 0.6381, 0.711], ["O", 0.9377, 0.5596, 0.8008], ["Sc", 0.2569, 0.4464, 0.5519], ["O", 0.5376, 0.6368, 0.7439], ["Hf", 0.6512, 0.2374, 0.7963], ["O", 0.7558, 0.0656, 0.9351], ["Hf", 0.9502, 0.7712, 0.6824], ["Sc", 0.419, 0.6314, 0.6], ["Sc", 0.2787, 0.1303, 0.7657], ["O", 0.1254, 0.1447, 0.4915], ["O", 0.0696, 0.7152, 0.6295], ["O", 0.5393, 0.3317, 0.6686], ["O", 0.6772, 0.246, 0.7323], ["O", 0.2315, 0.2465, 0.6487], ["Sc", 0.4217, 0.1932, 0.8512], ["O", 0.1697, 0.4339, 0.7866], ["Sc", 0.4997, 0.8359, 0.6499], ["Hf", 0.1535, 0.684, 0.5766], ["O", 0.1903, 0.0423, 0.5813], ["Hf", 0.8759, 0.9523, 0.9046], ["O", 0.4784, 0.2792, 0.9031], ["O", 0.1469, 0.0337, 0.7731], ["O", 0.2994, 0.764, 0.5934], ["O", 0.1624, 0.2761, 0.5671], ["Hf", 0.3047, 0.1932, 0.5915], ["O", 0.4463, 0.14, 0.7179], ["O", 0.028, 0.2227, 0.6979], ["O", 0.1984, 0.4648, 0.9466], ["O", 0.4373, 0.8633, 0.7124], ["O", 0.8739, 0.9243, 0.7009], ["O", 0.9754, 0.1831, 0.6012], ["O", 0.5851, 0.4011, 0.537], ["O", 0.1206, 0.1386, 0.9681], ["O", 0.3504, 0.58, 0.7915], ["Hf", 0.8387, 0.5485, 0.7362], ["O", 0.0134, 0.6824, 0.9377], ["O", 0.3788, 0.3566, 0.9821], ["O", 0.7069, 0.3233, 0.943], ["O", 0.1703, 0.8093, 0.5309], ["Hf", 0.8025, 0.2161, 0.6044], ["O", 0.9632, 0.4014, 0.9641], ["O", 0.8011, 0.1904, 0.5367], ["Hf", 0.3575, 0.9048, 0.8377], ["Sc", 0.7844, 0.0073, 0.5361], ["O", 0.5373, 0.5126, 0.6233], ["O", 0.5374, 0.6546, 0.8495], ["Sc", 0.433, 0.9883, 0.9349], ["O", 0.3724, 0.7737, 0.8777], ["O", 0.3423, 0.0543, 0.8798], ["Hf", 0.1438, 0.3008, 0.8461], ["Sc", 0.8609, 0.4882, 0.6348], ["O", 0.2934, 0.8197, 0.781], ["O", 0.627, 0.2028, 0.6071], ["Sc", 0.993, 0.0892, 0.8061], ["Hf", 0.6342, 0.1952, 0.919], ["O", 0.9601, 0.0089, 0.5252], ["Sc", 0.105, 0.5659, 0.8206], ["O", 0.4027, 0.047, 0.7966]]}, "definitions": "The barrier for holes is the channel's valence edge less the insulator's, and that for electrons is the insulator's conduction edge less the channel's. By our own rule, the glass's valence edge passes over one filled level for every 20 anions, which in oxides usually puts it 0.2 to 0.7 eV under the highest, and with nitrogen can put it further. Its conduction edge passes over up to as many empty levels that are spread over fewer than ten atoms.", "run_times": ["r²SCAN and HSE06 on the channel's crystal in our DFT code (8 atoms): 28 s on 16 vCPUs (AMD EPYC).", "melt, quench and vibrations of the glass with PET-MAD, 6 runs (98 atoms): 1,134 to 1,281 s each on 4 vCPUs (Intel Xeon).", "r²SCAN relaxation of the glass in our DFT code, 6 runs (98 atoms): 154 to 332 s each on 16 vCPUs (AMD EPYC, Intel Xeon).", "levels of the glass in our DFT code, once with HSE06 and twice with dielectric-dependent PBE0, 6 runs (98 atoms): 350 to 711 s each on 16 vCPUs (AMD EPYC, Intel Xeon).", "melt and quench of the insulator on the channel with PET-MAD, 10 runs (240 atoms): 952 to 1,344 s each on 16 vCPUs (AMD EPYC, Intel Xeon).", "r²SCAN relaxation of the stack in our DFT code, 10 runs (240 atoms): 275 to 508 s each on 16 vCPUs (AMD EPYC, Intel Xeon)."]}